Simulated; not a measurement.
{"property": "core-level binding energies and their shifts (XPS)", "surface": "Si₀.₅Ge₀.₅(100)-(2×1), with one H on each dimer atom", "species": "butanal (butanal), after a reaction on the surface. It has become C4H9O (with H from the slab, bonded to the surface's Si). Within the slab 1 Si–H bond opened.", "structure_from": "r²SCAN+rVV10 in our DFT code relaxed it, after a search with a learned potential. That search was for the whole adsorbate and met this product on the way, so other products may lie lower, and the barrier to it wasn't calculated. In that functional it lies at -1.98 eV from the clean slab and the free adsorbate.", "series": ["Core levels of the products of the adsorption of aldehydes and ketones on Si₀.₅Ge₀.₅(100)-(2×1), with one H on each dimer atom, changing the groups on the carbonyl", "Core levels of the products of the adsorption of butanal on H-ended (100) faces, changing the semiconductor"], "slab": "The slab was cut from the bulk crystal, with 7 atomic layers and an H-capped back. The lowest 2 layers and their H are held. Here its cell has 28 Si, 28 Ge, 32 H, 4 C and O in all, on 1.22 nm², which makes 0.82 of the added species per nm². The alloy is one random arrangement, with each layer half Ge and every dimer Si–Ge, whereas Ge gathers at a real face.", "definition": "A binding energy is the energy that takes one electron out of that atom's core shell, with the other electrons relaxed and the nuclei held, as in the main line of an X-ray photoelectron spectrum (XPS). It counts from the clean face's vacuum level, with the substrate's own lines held where they are on the clean face, as spectra are aligned in practice. A measured spectrum counts from the sample's Fermi level, and so lies several eV lower, so it's the distances between the lines here, the substrate's included, that compare with one. A shift is this line less the other, so that a positive one is a higher binding energy. Its initial-state part is the change in the depth of the shell's Kohn–Sham level without a hole, and its final-state part is the rest, which is negative where the hole is better screened. Satellites, multiplets and vibrations are left out.", "method": "Plane-wave PAW DFT in VASP 6.6.1, in r²SCAN, HSE06 and PBEsol, all on that one structure, with a cutoff of 450 eV, real-space projectors, Gaussian smearing of 0.05 eV, a shifted 2×2 mesh, and the Coulomb kernel cut off across the vacuum. The PAW files are Si_GW, Ge_d, H, C and O. Each energy is the difference of two self-consistent total energies, with and without the hole (ΔSCF). The hole is spherical and has no spin, and the rest of the core is frozen. The runs have no spin. The electron leaves the slab. Our own classical correction turns the thin slab, with a hole in every cell, into a thick solid with one hole. It treats the hole as a charge in a layered dielectric (after Komsa and Pasquarello, Phys. Rev. Lett. 110, 095505, 2013), whose permittivity is the slab's own answer to a field in r²SCAN. With a hole the bands' fillings are held, with few or no empty bands, so VASP's warnings of too few bands and of their order are expected. The energy is minimised until a step gains under 3 meV, or for at most 16 steps (twice, if those still gain over 30), in PBEsol from the ground state's orbitals, and then in each other functional from the last one's. That aims at the state which grows out of the ground state, though where the hole pulls an empty level down, electrons can drift into it. Ge's 3d shell is in the valence, so a hole in its 3p shell stands in for one in 3d. HSE06 took one point of that mesh, plus r²SCAN's change from there to the whole mesh. Charges are Bader's, from critic2, and count the hole's own. They're only a rough guide to a shift, since a hole makes its atom's basin swell, and the border between two atoms of one element moves easily. So a species' gain of Bader electrons overstates what the hole draws from the slab, most of all where its atom is bonded to the surface. A bond here is a distance within about 0.4 Å of the sum of two covalent radii.", "scale": "The calculation gives only differences, so each functional is made to match one measured line of each element, which no shift depends on: O 1s at 539.9 eV in H2O gas (as given by Ozaki et al., 2016); C 1s at 290.84 eV in CH4 gas (as given by Wang and Chong, 2025); Si 2p3/2 at 107.1 eV in SiH4 gas (our estimate from the 107.3 eV that Ozaki et al., 2016 give for Si 2p, which we take for the doublet's centre); Ge 3d5/2 at 36.85 eV in GeH4 gas (our estimate from the unresolved doublet's 36.9 eV in Perry and Jolly, 1973, on a later calibration).", "known_errors": "Our lab check was on bare and ended faces of Si, Ge, diamond and SiC, small organic molecules on Si and Ge, and bare III–V faces. r²SCAN missed 31 measured shifts between two lines of one element in one sample by 0.12 eV on average, or 25% of their mean size (HSE06 by 0.12 eV and PBEsol by 0.14 eV), and by 0.6 at most, and had the right sign in 24 of the 25 of 0.2 eV or more. It missed 6 distances between lines of unlike elements by 0.17 eV on average, or 0.06% (HSE06 by 0.16 eV and PBEsol by 0.24 eV), and by 0.3 at most. In a change of those from one species or surface to another it missed by 0.23 eV, or 25% of the changes' mean size. That met our own marks. On the molecules by which we chose the PAW files, r²SCAN's shifts differed on average from those of all-electron PySCF, whose whole core relaxes, by 0.03 eV for O (2%; 8 molecules; 0.05 eV in the final-state part alone), 0.05 eV for C (1%; 10 molecules; 0.03 eV in the final-state part alone), 0.18 eV for Si (7%; 6 molecules; 0.11 eV in the final-state part alone) and 0.04 eV for Ge (1%; 5 molecules; 0.10 eV in the final-state part alone). In tests on a few insulators and semiconductors, a line moved by 0.03 eV on average and 0.16 at most with the holes twice as far apart, at the same coverage (21 holes, in PBEsol); by 0.03 eV on average and 0.10 at most with a thicker slab (9 holes, in PBEsol); by 0.01 eV on average and 0.08 at most with a finer k-mesh (15 holes, in PBEsol); by 0.03 eV on average and 0.13 at most with a cutoff of 600 eV and exact projectors (9 holes, in r²SCAN). Between our thin slabs of one compound, the distance of the substrate's own lines from each other varies by up to about 0.4 eV (0.7 in SrTiO₃). No shift of a surface species from a free molecule was checked against measurements, and such a one also has the error of the face's vacuum level. The lines are for this coverage, and include the field of the species in the other cells. In three PBEsol tests outside metals, a quarter of the coverage moved a line by 0.14 to 0.37 eV, or 14 to 27% of the species' change to the vacuum level. A line also depends on its structure: bonds 0.02 Å shorter moved one molecule's Hf 4f by 0.22 eV.", "substrate": {"about": "Its own lines are of a hole on one atom near the clean slab's middle, which is only 4 Å under its outermost atoms, moved by their initial-state shifts to the mean of that element's atoms there.", "binding_energy_eV": {"Si 2p3/2": {"r²SCAN": 103.95, "HSE06": 104.0, "PBEsol": 104.08}, "Ge 3d5/2": {"r²SCAN": 33.63, "HSE06": 33.68, "PBEsol": 33.69}}, "standard_deviation_of_those_atoms'_levels_in_r²SCAN_eV": {"Si": 0.18, "Ge": 0.12}, "electronic_permittivity_in_the_slab's_middle_in_r²SCAN": 12.3, "change_of_the_vacuum_level_from_the_clean_face's_in_r²SCAN_eV": -0.12}, "lines": [{"line": "O 1s", "atom": "O1", "which_is": "O in C4H9O, bonded to C, and to Si of the surface", "atoms_like_it_with_itself": 1, "bond_lengths_ang": {"C": [1.44], "surface Si": [1.65]}, "height_over_the_clean_face's_outermost_heavy_atom_ang": 1.6, "binding_energy_eV": {"r²SCAN": 536.21, "HSE06": 536.13, "PBEsol": 536.27}, "shifts": [{"from": "free butanal's O bonded to C", "eV": {"r²SCAN": -1.99, "HSE06": -2.07, "PBEsol": -2.02}, "initial-state_part_in_r²SCAN_eV": 0.41, "final-state_part_in_r²SCAN_eV": -2.4}], "in_r²SCAN": {"bader_charge_without_and_with_the_hole_e": [-1.39, -0.81], "species'_gain_of_bader_electrons_with_the_hole": 0.22, "correction_for_the_hole's_images_already_included_eV": 2.6}}, {"line": "C 1s", "atom": "C2", "which_is": "C in C4H9O, bonded to 2 H, O and C", "atoms_like_it_with_itself": 1, "bond_lengths_ang": {"H": [1.09, 1.1], "O": [1.44], "C": [1.51]}, "height_over_the_clean_face's_outermost_heavy_atom_ang": 1.9, "binding_energy_eV": {"r²SCAN": 290.74, "HSE06": 290.76, "PBEsol": 290.68}, "shifts": [{"from": "free butanal's C bonded to H, O and C", "eV": {"r²SCAN": -2.92, "HSE06": -3.03, "PBEsol": -2.91}, "initial-state_part_in_r²SCAN_eV": -0.74, "final-state_part_in_r²SCAN_eV": -2.18}], "in_r²SCAN": {"bader_charge_without_and_with_the_hole_e": [0.55, -0.58], "species'_gain_of_bader_electrons_with_the_hole": 0.17, "correction_for_the_hole's_images_already_included_eV": 2.73}}, {"line": "C 1s", "atom": "C3", "which_is": "C in C4H9O, bonded to 2 H and 2 C", "atoms_like_it_with_itself": 2, "bond_lengths_ang": {"H": [1.09, 1.1], "C": [1.52, 1.52]}, "height_over_the_clean_face's_outermost_heavy_atom_ang": 2.5, "binding_energy_eV": {"r²SCAN": 289.2, "HSE06": 289.2, "PBEsol": 289.2}, "shifts": [{"from": "free butanal's C bonded to 2 H and 2 C (the one at 290.87 eV in r²SCAN, 1.52 and 1.52 Å from its heavy neighbours)", "eV": {"r²SCAN": -1.68, "HSE06": -1.69, "PBEsol": -1.73}, "initial-state_part_in_r²SCAN_eV": -0.07, "final-state_part_in_r²SCAN_eV": -1.61}], "in_r²SCAN": {"bader_charge_without_and_with_the_hole_e": [-0.02, -1.09], "species'_gain_of_bader_electrons_with_the_hole": 0.11, "range_of_the_like_atoms'_initial-state_shifts_from_this_one_eV": [0.0, 0.11], "correction_for_the_hole's_images_already_included_eV": 2.93}}, {"line": "C 1s", "atom": "C4", "which_is": "C in C4H9O, bonded to 3 H and C", "atoms_like_it_with_itself": 1, "bond_lengths_ang": {"H": [1.09, 1.09, 1.09], "C": [1.52]}, "height_over_the_clean_face's_outermost_heavy_atom_ang": 3.5, "binding_energy_eV": {"r²SCAN": 289.42, "HSE06": 289.42, "PBEsol": 289.41}, "shifts": [{"from": "free butanal's C bonded to 3 H and C", "eV": {"r²SCAN": -1.37, "HSE06": -1.38, "PBEsol": -1.41}, "initial-state_part_in_r²SCAN_eV": -0.06, "final-state_part_in_r²SCAN_eV": -1.31}], "in_r²SCAN": {"bader_charge_without_and_with_the_hole_e": [0.09, -1.08], "species'_gain_of_bader_electrons_with_the_hole": 0.08, "correction_for_the_hole's_images_already_included_eV": 3.13}}, {"line": "Si 2p3/2", "atom": "Si5", "which_is": "surface Si bonded to 3 Ge, and to O of the species", "atoms_like_it_with_itself": 1, "bond_lengths_ang": {"Ge": [2.4, 2.4, 2.44], "species O": [1.65]}, "height_over_the_clean_face's_outermost_heavy_atom_ang": 0.0, "binding_energy_eV": {"r²SCAN": 104.75, "HSE06": 104.8, "PBEsol": 104.79}, "shifts": [{"from": "the substrate's own line", "eV": {"r²SCAN": 0.79, "HSE06": 0.79, "PBEsol": 0.71}, "initial-state_part_in_r²SCAN_eV": 0.49, "final-state_part_in_r²SCAN_eV": 0.3}], "in_r²SCAN": {"bader_charge_without_and_with_the_hole_e": [1.2, 0.46], "correction_for_the_hole's_images_already_included_eV": 2.35}}], "agreement_of_the_functionals": {"shifts_whose_sign_they_agree_on": 5, "shifts_whose_sign_they_disagree_on": 0, "their_mean_span": "0.07 eV, or 4% of the shifts' mean size"}, "clean_face's_top_atoms'_binding_energies_in_r²SCAN_eV": ["Si bonded to H and 3 Ge, 0.0 Å deep: 104.17", "Si bonded to H, Si and 2 Ge, 0.1 Å deep: 104.14", "Si bonded to H, 2 Si and Ge, 0.1 Å deep: 104.13", "Si bonded to Si and 3 Ge, 1.3 Å deep: 103.95"], "structure": {"about": "In Å, with z along the outward normal. The atoms with lines are numbered, and the rest of the species and the slab's nearest atoms follow.", "cell_ang": [[11.067, 0.0, 0.0], [0.0, 11.067, 0.0], [0.0, 0.0, 24.0]], "atoms": ["O1 0.00 0.00 0.00", "C2 0.70 -1.21 0.34", "C3 2.83 0.02 0.91", "C4 3.89 0.30 1.97", "Si5 -0.25 0.45 -1.56", "H 1.18 -1.63 -0.56", "C 1.74 -0.93 1.40", "H 4.64 1.00 1.61", "H 4.40 -0.61 2.27", "H 3.43 0.73 2.87", "H 2.37 0.96 0.60", "H 3.31 -0.41 0.02", "H 1.24 -0.51 2.28", "H 2.18 -1.88 1.70", "H -0.04 -1.94 0.69", "H 3.03 3.00 -0.16", "Ge -1.10 -1.36 -2.89", "Ge 1.62 1.36 -2.76", "Ge -1.96 2.19 -1.60", "H -7.87 -3.13 -0.14", "H -5.00 -0.13 -0.22", "H -2.55 -2.63 -0.13", "Ge -7.46 -3.44 -1.59", "Ge 2.60 3.29 -1.61", "Ge -6.51 -1.53 -2.78", "H -2.39 2.56 -0.17", "Si -4.66 -0.53 -1.61"]}, "run_times": ["the ground state of a slab in VASP, in PBEsol and then r²SCAN, with its answer to a field (93 atoms): 612 s on 16 vCPUs (AMD EPYC).", "the ground state of a slab in VASP, in PBEsol and then r²SCAN and then HSE06 (93 atoms): 1,238 s on 16 vCPUs (Intel Xeon).", "a core hole of a slab in VASP, in PBEsol and then r²SCAN, 5 runs (93 atoms): 465 to 625 s each on 16 vCPUs (AMD EPYC, Intel Xeon).", "a core hole of a slab in VASP, in PBEsol and then r²SCAN and then HSE06, 5 runs (93 atoms): 674 to 1,560 s each on 16 vCPUs (AMD EPYC, Intel Xeon)."]}